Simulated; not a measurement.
{"formula": "Sm2Ta2O7Cl2", "space_group": "C2/m", "property": "lattice thermal conductivity", "of": {"temperature_K": 600}, "method": {"name": "the phonons' Boltzmann equation with three-phonon, four-phonon and isotope scattering, and wave-like tunnelling between branches, on forces from r²SCAN", "program": "Our DFT code, phono3py 4.13 and FourPhonon 1.3, with our own scripts for the force constants", "known_error": "In our test of r²SCAN near 300 K on 7 crystals with such strongly damped phonons, it was typically a factor of 1.4 from the measured value, and mostly too low."}, "notes": ["The crystal is taken as perfectly ordered, and any mixing of its elements on one kind of site, as in a solid solution, would usually lower the conductivity, and greatly if their masses differ widely.", "The conductivity is a mean over directions, for the perfect lattice as it is at 0 K, whether or not that survives to this temperature.", "The force constants were fitted to the forces in 108 randomly displaced supercells, with Born charges found by perturbation theory in our DFT code with r²SCAN.", "The strongest bonds set the cubic forces' share, which says little of a loosely held atom.", "The carriers' medians are weighted by the heat that each mode carries, and that of the free path needn't be the product of the other two. These medians follow whichever modes still carry the heat, so more scattering can raise them.", "The carriers' speed along a direction is only its part that way, and the figures that name no direction are of the mean.", "Branches are counted from the lowest at each wavevector.", "The phonons' mesh has 546 wavevectors, and a listed mode's share of the heat is that of all its equivalent wavevectors together. The modes nearest Γ also stand for the longer waves that the mesh misses, so their shares, and those of the lowest frequencies, depend on the mesh.", "Tunnelling between branches is in the conductivity, and is left out of the shares of the heat and of the medians.", "The 4f levels of Sm, which scatter phonons and hold heat in a real crystal, are left out.", "Wavevectors q are in the reciprocal axes of the conventional cell.", "Our tests of these vibrations against measurement had no crystal with a partly filled 4f shell in the core.", "The values leave out spin–orbit coupling.", "The remaining notes are on the crystal's structure and ground state.", "Sm is calculated as trivalent, with its 4f electrons held in the core, so their moment and levels are left out. Its PAW file is pslibrary's, regenerated with an added f projector that was set by agreement with VASP.", "Sm's empty 4f level may really lie below the conduction band, and narrow the gap.", "The gap in r²SCAN is usually too narrow, unless a real 4f level lies inside it.", "The ground state's values with spin–orbit coupling are our DFT code's without it, plus the changes that VASP finds in r²SCAN, since our DFT code can't add it with our PAW files that hold 4f electrons in the core."], "caution": "Some of these results are doubtful; see the notes after them.", "structure": {"cell": {"a": 15.309, "b": 3.902, "c": 6.87, "beta": 113.84}, "sites": [["Sm", "4i", 0.3071, 0, 0.3369], ["Ta", "4i", 0.0348, 0, 0.2994], ["O", "2a", 0, 0, 0], ["O", "4i", 0.0819, 0, 0.6547], ["O", "4i", 0.1761, 0, 0.4333], ["O", "4i", 0.4532, 0, 0.6592], ["Cl", "4i", 0.3211, 0, 0.9342]], "relaxed_in": "r²SCAN", "starting_structure": "a calculated one from the Materials Project"}, "values": {"conductivity_W_per_m_K": 3.1, "conductivity_by_axis_W_per_m_K": {"a": 2.2, "b": 4.8, "c": 2.3}, "principal_conductivities_W_per_m_K": [1.9, 2.4, 4.8], "isotopically_pure_conductivity_W_per_m_K": 3.1, "conductivity_in_100_nm_grains_W_per_m_K": 2.6, "conductivity_by_axis_within_one_100_nm_grain_W_per_m_K": {"a": 1.8, "b": 4.3, "c": 1.9}, "frequency_below_which_heat_is_carried_in_100_nm_grains_cm-1": {"50%": 80, "90%": 373}, "percent_of_heat_by_the_lowest_three_branches_in_100_nm_grains": 54, "lattice_thermal_diffusivity_mm2_per_s": 1.1, "isochoric_heat_capacity_MJ_per_m3_K": 2.69, "heat_carriers": {"median_free_path_nm": 9.5, "median_speed_km_per_s": 2.6, "median_lifetime_ps": 3.8, "percent_of_heat_capacity_that_carries_half_the_heat": 1.6}, "heat_carriers_along_the_best_direction": {"median_speed_km_per_s": 2.4, "median_lifetime_ps": 2.5, "percent_of_heat_capacity_that_carries_half_the_heat": 2.0}, "heat_carriers_along_the_worst_direction": {"median_speed_km_per_s": 1.9, "median_lifetime_ps": 7.2, "percent_of_heat_capacity_that_carries_half_the_heat": 0.27}, "frequency_below_which_heat_is_carried_cm-1": {"50%": 68, "90%": 306}, "percent_of_heat_by_frequency_cm-1": {"0 to 50": 34, "50 to 100": 33, "100 to 150": 13, "150 to 200": 5, "200 to 250": 3, "250 to 300": 3, "300 to 350": 1, "350 to 400": 2, "400 to 450": 2, "450 to 500": 1, "over 500": 5}, "percent_of_heat_by_branch": {"1": 22, "2": 21, "3": 17, "4": 6, "5": 3, "6": 2, "7 to 39": 28}, "modes_that_carry_the_most_heat": [{"branch": 1, "at": "q = (0, 0, 1/7)", "equivalent_wavevectors": 2, "frequency_cm-1": 18, "speed_km_per_s": 2.2, "lifetime_ps": 73, "percent_of_heat": 2.1}, {"branch": 3, "at": "q = (0, 1/13, 1/7)", "equivalent_wavevectors": 4, "frequency_cm-1": 56, "speed_km_per_s": 5.3, "lifetime_ps": 7.3, "percent_of_heat": 2.0}, {"branch": 3, "at": "q = (0, 0, 1/7)", "equivalent_wavevectors": 2, "frequency_cm-1": 43, "speed_km_per_s": 5.5, "lifetime_ps": 10, "percent_of_heat": 1.8}, {"branch": 1, "at": "q = (0, 1/13, 0)", "equivalent_wavevectors": 2, "frequency_cm-1": 18, "speed_km_per_s": 2.8, "lifetime_ps": 46, "percent_of_heat": 1.8}, {"branch": 3, "at": "q = (1/3, 1/13, −1/7)", "equivalent_wavevectors": 4, "frequency_cm-1": 58, "speed_km_per_s": 5.1, "lifetime_ps": 6.9, "percent_of_heat": 1.8}, {"branch": 3, "at": "q = (0, 1/13, 0)", "equivalent_wavevectors": 2, "frequency_cm-1": 42, "speed_km_per_s": 6.1, "lifetime_ps": 9.0, "percent_of_heat": 1.7}, {"branch": 3, "at": "q = (1/3, 1/13, 0)", "equivalent_wavevectors": 4, "frequency_cm-1": 55, "speed_km_per_s": 5.2, "lifetime_ps": 5.6, "percent_of_heat": 1.5}, {"branch": 3, "at": "q = (1/3, 0, 0)", "equivalent_wavevectors": 2, "frequency_cm-1": 36, "speed_km_per_s": 4.5, "lifetime_ps": 12, "percent_of_heat": 1.5}], "heat_capacity_weighted_anharmonic_linewidth_percent_of_frequency": 4.3, "cubic_forces_at_classical_thermal_displacements_percent_of_harmonic": 19, "four_phonon_percent_of_heat_carrying_phonons_scattering": 9, "tunnelling_percent_of_conductivity": 17}, "ground_state": {"method": "r²SCAN", "program": "our DFT code", "energy_above_hull_meV_per_atom": 0, "magnetic_order_without_4f_moments": "none"}, "notes_on_the_results": {"notes": ["The direction of the lowest principal value lies 25° from the normal to b and c.", "The conductivity would be 9% higher without four-phonon scattering, and unchanged in the relaxation-time approximation.", "Our own correction for the longest sound waves, which phono3py's mesh samples poorly, gives 10% of the conductivity.", "The grains' walls are taken to scatter every phonon. The conductivity in grains includes 0.52 W/(m K) of tunnelling, which was calculated again with the walls' scattering added to the modes' widths. The values by axis within one grain include tunnelling.", "Tunnelling isn't calculated again for the mean values without four-phonon scattering and with one isotope of each element, but is held at 0.52 W/(m K).", "By the fitted force constants, the lowest optical mode at Γ is 72 cm⁻¹, moving the atoms mostly along b, with 86% of its kinetic energy on Ta and 12% on Sm; and the lowest mode of the waves that double the cell, at q = (0, 0, 1/2), is 44 cm⁻¹, moving the atoms mostly along a, with 45% of its kinetic energy on Ta, 41% on Sm and 12% on O. A mode can be low because its atoms are heavy, so these shares needn't show which atom is held most loosely.", "At 600 K its phonons are strongly damped. Heat then also shifts their frequencies, which is left out, and can change the value by a third or more.", "A separate calculation of its harmonic spectrum, by frozen waves, found no imaginary mode at its own wavevectors."]}, "run_times": {"this_property": ["Drawing of randomly displaced supercells: 2 s on 4 vCPUs (Intel Xeon).", "Our DFT code, r²SCAN single point, 90 runs: from 13 s (39 atoms, 4 k-points) to 28 s (65 atoms, 4 k-points) on 4 vCPUs (AMD EPYC), summing to 32 min.", "Our DFT code, r²SCAN single point, 22 runs: from 8 s (52 atoms, 2×2×2 k-mesh) to 15 s (65 atoms, 8 k-points) on 16 vCPUs, summing to 3.9 min.", "Our DFT code, r²SCAN DFPT permittivity and Born charges with their ground state (13 atoms, 48 k-points, 96-point k-mesh for the field's response in a reduced basis, 720-point k-mesh for the sum of the electric susceptibility): 2.0 min on 16 vCPUs (AMD EPYC).", "phono3py and FourPhonon, phonon Boltzmann transport with three-phonon scattering and randomly sampled four-phonon processes, after a fit of force constants to given forces (13 atoms, 546 three-phonon q-points): 6.1 min on 16 vCPUs (AMD EPYC).", "Together these used 5.4 vCPU-hours."]}}